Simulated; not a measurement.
{"formula": "Sc11Mg9Rh4", "space_group": "Cmmm", "property": "plasma frequency and Fermi velocity", "method": {"name": "r²SCAN", "program": "The DFT code and BoltzTraP2 26.3.1", "known_error": "In our tests on 28 metals, its plasma frequencies missed the measured ones by 13% in the median and were mostly too high, most of all in the magnets Fe and FeSn, at 1.7 and 2.6 times the measured."}, "notes": ["BoltzTraP2 interpolated the bands from 3674 irreducible k-points. The sums over the Fermi surface are at 300 K, without spin–orbit coupling. The plasma frequency is Drude's, unscreened. All electrons are taken to have one mean free path λ, which isn't calculated. Correlations that make electrons heavier are left out.", "These are the figures of the magnetic order that is given, and can change much with that order."], "caution": "The crystal's structure or ground state is in some doubt; see the notes after the results.", "values": {"plasma_frequency_eV": 2.44, "rms_fermi_velocity_1e5_m_per_s": 2.48, "resistivity_times_mean_free_path_1e-16_ohm_m2": 22.3, "lowest_plasma_frequency_eV": 2.12, "highest_plasma_frequency_eV": 2.85, "resistivity_times_mean_free_path_along_best_axis_1e-16_ohm_m2": 17.8, "resistivity_times_mean_free_path_along_worst_axis_1e-16_ohm_m2": 27.9, "spin_polarisation_of_current_percent": -6}, "structure": {"cell": {"a": 13.957, "b": 21.03, "c": 3.457}, "sites": [["Sc", "2a", 0, 0, 0], ["Sc", "4g", 0.3069, 0, 0], ["Sc", "4i", 0, 0.1549, 0], ["Sc", "4i", 0, 0.3672, 0], ["Sc", "8p", 0.2459, 0.3348, 0], ["Mg", "2c", 0.5, 0, 0.5], ["Mg", "8q", 0.11, 0.2554, 0.5], ["Mg", "8q", 0.1448, 0.0731, 0.5], ["Rh", "8q", 0.1434, 0.4019, 0.5]], "relaxed_in": "r²SCAN", "starting_structure": "a calculated one from the Alexandria database"}, "ground_state": {"method": "r²SCAN", "program": "dft", "energy_above_hull_meV_per_atom": 8, "magnetic_order": "ferromagnetic", "kind_of_order_is_decided_in_this_method": false}, "notes_on_the_results": {"notes": ["The plasma frequency is 2.85 eV along c, 2.31 along a and 2.12 along b, with a root mean square of 2.44.", "The resistivity times λ is 17.8 × 10⁻¹⁶ Ω m² along c, 23.5 along a and 27.9 along b, with a harmonic mean of 22.3.", "The mean plasma frequency is 1.67 eV for the majority spin and 1.78 eV for the minority spin, which add in squares. In these sums the two spins have 0.38 and 0.41 states per eV and atom, with root-mean-square velocities of 2.44 and 2.51 × 10⁵ m/s. With one relaxation time, the current's spin polarisation is 6%, in favour of the minority spin.", "The remaining notes are on the crystal's structure and ground state.", "The magnetic order is undecided, since the lowest states are too close to rank with confidence. DFT often gives a metal weak moments that the real one lacks, so this one's may not be real."]}, "run_times": {"this_property": ["r²SCAN single point with band energies, 24 runs (24 atoms, 168 k-points, spin-polarised): from 63 s (bands at 36 k-points) to 4.9 min (bands at 320 k-points) on 16 vCPUs, summing to 60 min.", "BoltzTraP2, band interpolation and Boltzmann transport, 5 runs (24 atoms): from 5 s (34 bands, 36 irreducible k-points) to 17 s (35 bands, 1,372 irreducible k-points) on 4 vCPUs (Intel Xeon), summing to 40 s.", "BoltzTraP2, band interpolation and Boltzmann transport (24 atoms, 35 bands, 3,674 irreducible k-points): 59 s on 32 vCPUs (Intel Xeon).", "Together these used 17 vCPU-hours."]}}